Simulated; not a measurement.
{"formula": "MgSnO3", "space_group": "R-3", "property": "point defect", "of": {"defect": "Li on Mg's site"}, "method": {"name": "DD-RSH-CAM supercell at one k-point, with the atoms held where r²SCAN left them after a search in PBEsol, and corrected for its size", "program": "VASP 6.6.1, with our DFT code for the band gap and the permittivities, and pydefect 0.10.1 for the correction", "known_error": "Four deep acceptors' levels were 0.4 to 1.2 eV deeper than measured."}, "notes": ["Charges from +3 to −1 were calculated, in a supercell of 80 atoms whose images lie 10.5 Å apart. There, at one mean-value k-point, away from Γ, VASP relaxed 15 defect structures with PBEsol, and then, with r²SCAN, the best at each charge that the defect held. A relaxation stops, often at its first step in the second functional, once it is predicted to gain under 4 meV more in the first or 8 meV in the second, and that gain is counted. One that runs out of steps may have up to 50 meV left. The size correction (after Kumagai and Oba) uses a static permittivity of 9.7 to 10.4 by axis.", "VASP then ran DD-RSH-CAM on four of the defect's structures and on the perfect cell, with the atoms held. Those are the states that were stable in r²SCAN or might become so, and the hybrid hasn't tested any other charge. The valence-band top is the perfect cell's highest level, moved by r²SCAN's step from its k-point to the true top, and the gap of 6.0 eV is DD-RSH-CAM's by our DFT code. These values leave out spin–orbit coupling, which hardly changes the ground state's gap. DD-RSH-CAM's share of exact exchange falls from 100% at short range to 28% at long range, which is the inverse of the crystal's electronic permittivity, and is half way between at 0.3 Å.", "This Li has no valence electron left to give once the defect's charge is −1, so at +1 the further holes are on the host's atoms. Only the nearest neighbours are listed, so longer bonds may be left out.", "The remaining notes are on the crystal's structure and ground state.", "The gap in r²SCAN is typically 20 to 30% too narrow, by our tests."], "caution": "Some of these results are doubtful; see the notes after them.", "structure": {"cell": {"a": 5.265, "c": 14.102}, "sites": [["Mg", "6c", 0, 0, 0.1435], ["Sn", "6c", 0, 0, 0.3523], ["O", "18f", 0.0056, 0.3031, 0.2512]], "relaxed_in": "r²SCAN", "starting_structure": "a calculated one from the Materials Project"}, "values": {"host_band_gap_eV": 6.03, "stable_charges": [1, 0, -1], "transition_levels": [{"charges": "+1/0", "above_valence_band_eV": 1.95, "below_conduction_band_eV": 4.08}, {"charges": "0/-1", "above_valence_band_eV": 2.29, "below_conduction_band_eV": 3.74}]}, "ground_state": {"method": "r²SCAN", "program": "our DFT code", "energy_above_hull_meV_per_atom": 9, "magnetic_order": "none"}, "notes_on_the_results": {"notes": ["As the Fermi level rises through the gap, the defect's charge goes from +1 to 0, then −1. (+1/0) lies 1.95 eV above the valence-band top and 4.08 eV below the conduction-band bottom. (0/−1) lies 2.29 eV above the valence-band top and 3.74 eV below the conduction-band bottom.", "Counting from the valence-band top, the study from r²SCAN's energies, in HSE06's gap of 4.5 eV, has (+1/0) unsettled at 0.57 eV; (0/−1) at 1.42 eV. That puts (0/−1) 3.09 eV below HSE06's conduction-band bottom. That study's energy at a charge of 0 isn't plain r²SCAN's, whose self-interaction tends to spread a carrier. The trapped hole's energy is taken from its orbital, as calculated in the same structure without that carrier.", "At a charge of −1, it has 6 O at 2.04 to 2.34 Å, where Mg had 6 O at 2.06 to 2.19 Å. At a charge of 0, with one unpaired electron and 83% of the atoms' spin on one O, it has 4 O at 1.94 to 2.36 Å, where Mg had 6 O at 2.06 to 2.19 Å (of which 2 O are now 2.44 to 2.66 Å away), and lies 0.3 Å off the site. At a charge of +1, it has 5 O at 1.94 to 2.20 Å, where Mg had 6 O at 2.06 to 2.19 Å (of which 1 O is now 2.53 Å away), and lies 0.3 Å off the site, and one O atom has moved 0.9 Å off its site, and two O have formed a bond of 1.53 Å.", "At a charge of +1, DD-RSH-CAM leaves a force of 1.8 eV/Å, net of any in the perfect cell, on an atom, so that state might gain up to some tenths of an eV by relaxing. With self-interaction taken out, the study in r²SCAN traps a hole 1.42 eV from the valence-band top, at a charge of 0. Methods can differ by half an eV or more on such a carrier, even on one structure.", "In the study in r²SCAN, the last hole at a charge of +1 is bound hardly more deeply, if at all, than one that traps itself in the perfect crystal, which gains 0.67 eV with its self-interaction avoided. So it may belong or pass to the host, and that charge may not be stable. In our tests on nine oxides of Zn, Cd or main-group metals, DD-RSH-CAM's gap was always wider than the measured one, by 0.7 eV on average. So this gap may be too wide, and levels may lie nearer one edge or both than is given."]}, "run_times": {"this_property": ["Our DFT code, r²SCAN DFPT permittivity and Born charges with their ground state (10 atoms, 98 k-points, further k-points of its own for the field's response): 9 s on 16 vCPUs (AMD EPYC).", "Our DFT code, RPA@r²SCAN dielectric matrix at one q-point with its ground state (10 atoms, 4 k-points, 1,013 empty bands, 150 eV screening cutoff): 3 s on 16 vCPUs (AMD EPYC).", "Our DFT code, DD-RSH-CAM single point (10 atoms, 4×4×4 k-mesh): 9 s on 16 vCPUs (AMD EPYC).", "Our DFT code, DD-RSH-CAM's screened stand-in single point with band energies (10 atoms, 4×4×4 k-mesh, bands at 2 k-points): 20 s on 16 vCPUs (Intel Xeon).", "Our DFT code, r²SCAN single point (10 atoms, 98 k-points): 7 s on 4 vCPUs (Intel Xeon Platinum 8259CL).", "Our DFT code, HSE06 single point with band energies (10 atoms, 4×4×4 k-mesh, bands at 2 k-points): 11 s on 16 vCPUs (AMD EPYC).", "Our DFT code, r²SCAN single point with band energies (10 atoms, 196 k-points, bands at 4 k-points): 7 s on 4 vCPUs (Intel Xeon Platinum 8488C).", "Our DFT code, r²SCAN DFPT Γ-point phonons, permittivity and Born charges with their ground state (10 atoms, 98 k-points, further k-points of its own for the field's response): 9 s on 16 vCPUs (AMD EPYC).", "pydefect, finite-size charge corrections, 25 runs: 2 to 3 s each on 4 vCPUs (AMD EPYC), summing to 61 s.", "Its runs, timed or not, include those on the perfect crystal, and the semilocal search for the defect's structures."]}}